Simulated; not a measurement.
{"formula": "Bi5O7(NO3)", "space_group": "P2_1/c", "property": "effective masses", "method": {"name": "r²SCAN without spin–orbit coupling or phonons, as the bare bands' conductivity masses, averaged over each edge's carriers at 300 K", "program": "The DFT code and BoltzTraP2 26.3.1"}, "notes": ["A carrier's mass is the harmonic mean over directions.", "The distance to the next band is the least at one k-point, among the states within 0.1 eV of the edge.", "A density-of-states mass gives the effective density of states at 300 K, and can lie under the conductivity mass where a band isn't parabolic.", "Spin–orbit coupling on its heavy atoms can change the masses markedly.", "Coordinates of k are in the reciprocal axes of the conventional cell."], "caution": "Some of these results are doubtful; see the notes after them.", "values": {"electron_mass_mₑ": 4.2, "electron_masses_by_direction_mₑ": {"at 7° from c": 2.2, "along b": 6.5, "at 7° from the normal to the bc plane": 8.7}, "electron_density_of_states_mass_mₑ": 6.1, "effective_density_of_conduction_states_at_300_K_per_cm3": 3.8e+20, "conduction_bottom_at": "zone-boundary point k = (0.5, 0, 0)", "distance_to_the_next_conduction_band_eV": 0.0, "hole_mass_mₑ": 12, "hole_masses_by_direction_mₑ": {"at 8° from c": 7.3, "along b": 13, "at 8° from the normal to the bc plane": 22}, "hole_density_of_states_mass_mₑ": 8.5, "effective_density_of_valence_states_at_300_K_per_cm3": 6.2e+20, "valence_top_at": "near k = (0.11, 0, 0.45)", "distance_to_the_next_valence_band_eV": 0.0}, "structure": {"cell": {"a": 8.644, "b": 23.362, "c": 5.559, "beta": 108.34}, "sites": [["Bi", "4e", 0.0013, 0.2014, 0.1984], ["Bi", "4e", 0.3018, 0.5613, 0.4132], ["Bi", "4e", 0.3476, 0.6879, 0.905], ["Bi", "4e", 0.3478, 0.189, 0.8778], ["Bi", "4e", 0.3622, 0.0615, 0.4013], ["N", "4e", 0.0035, 0.0741, 0.6867], ["O", "4e", 0.0692, 0.6105, 0.9789], ["O", "4e", 0.0685, 0.5302, 0.7821], ["O", "4e", 0.145, 0.7453, 0.6602], ["O", "4e", 0.1496, 0.083, 0.8171], ["O", "4e", 0.1596, 0.234, 0.6006], ["O", "4e", 0.2525, 0.641, 0.529], ["O", "4e", 0.3986, 0.1455, 0.5705], ["O", "4e", 0.4579, 0.5291, 0.7729], ["O", "4e", 0.4805, 0.7427, 0.7164], ["O", "4e", 0.4877, 0.5968, 0.2937]], "relaxed_in": "r²SCAN", "starting_structure": "a measured one from the Crystallography Open Database"}, "ground_state": {"method": "r²SCAN", "program": "dft", "energy_above_hull_meV_per_atom": 0, "magnetic_order": "none"}, "notes_on_the_results": {"notes": ["Two bands meet at the conduction bottom, to within 5 meV.", "The remaining notes are on the crystal's structure and ground state.", "Without spin–orbit coupling, a wide gap in r²SCAN of an oxide of Bi is typically within about 10% of the measured edge of absorption."], "on_the_method": {"known_error": "We have no test on bands as narrow as its electrons' and holes', whose masses depend strongly on the functional, and whose real carriers often hop as small polarons."}}, "run_times": {"this_property": ["r²SCAN single point with band energies, 6 runs (64 atoms, 12 k-points): from 15 s (bands at 2 k-points) to 5.5 min (bands at 320 k-points) on 16 vCPUs (AMD EPYC), summing to 17 min.", "BoltzTraP2, band interpolation and Boltzmann transport (64 atoms, 17 bands, 401 irreducible k-points): 4 s on 4 vCPUs (AMD EPYC).", "Together these used 4.6 vCPU-hours."]}}